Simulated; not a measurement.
{"formula": "C36H12F4N4", "space_group": "P-1", "property": "band gap", "method": {"name": "HSE06, without phonons or spin–orbit coupling, but for the values that name the coupling", "program": "dft", "known_error": ""}, "notes": ["Coordinates of k are in the reciprocal axes of the conventional cell."], "structure": {"cell": {"a": 6.888, "b": 8.556, "c": 11.21, "alpha": 109.78, "beta": 105.17, "gamma": 90.19}, "sites": [["C", "2i", 0.0223, 0.1942, 0.2511], ["C", "2i", 0.0432, 0.1184, 0.4448], ["C", "2i", 0.0596, 0.0407, 0.6388], ["C", "2i", 0.0765, 0.9603, 0.8296], ["C", "2i", 0.0868, 0.2366, 0.3896], ["C", "2i", 0.1029, 0.1588, 0.5835], ["C", "2i", 0.1193, 0.0816, 0.7775], ["C", "2i", 0.1944, 0.3932, 0.4756], ["C", "2i", 0.2078, 0.3174, 0.6673], ["C", "2i", 0.221, 0.2417, 0.8589], ["C", "2i", 0.2531, 0.4323, 0.6095], ["C", "2i", 0.2643, 0.3555, 0.8053], ["C", "2i", 0.2848, 0.8073, 0.1238], ["C", "2i", 0.3971, 0.8506, 0.4087], ["C", "2i", 0.3963, 0.9522, 0.2257], ["C", "2i", 0.445, 0.0766, 0.1781], ["C", "2i", 0.4458, 0.8752, 0.5398], ["C", "2i", 0.4476, 0.9746, 0.3599], ["H", "2i", 0.0511, 0.2854, 0.2084], ["H", "2i", 0.1261, 0.9909, 0.9357], ["H", "2i", 0.2279, 0.482, 0.4322], ["H", "2i", 0.2652, 0.2729, 0.965], ["H", "2i", 0.334, 0.5524, 0.6747], ["H", "2i", 0.3412, 0.4776, 0.8689], ["N", "2i", 0.1901, 0.6961, 0.0346], ["N", "2i", 0.4801, 0.1735, 0.1332], ["F", "2i", 0.2977, 0.7058, 0.3238], ["F", "2i", 0.39, 0.7527, 0.5754]], "relaxed_in": "r²SCAN+rVV10", "starting_structure": "a measured one from the Crystallography Open Database"}, "values": {"band_gap_eV": 0.77, "gap_type": "indirect, but nearly direct", "valence_top_at": "Γ", "conduction_bottom_at": "zone-boundary point k = (0, 0.5, 0)", "least_direct_gap_eV": 0.79, "least_direct_gap_at": "zone-boundary point k = (0, 0.5, 0)", "band_gap_with_spin_orbit_eV": 0.77}, "ground_state": {"method": "r²SCAN+rVV10", "program": "dft", "energy_above_hull_meV_per_atom": 357, "band_gap_eV": 0.52, "magnetic_order": "none"}, "notes_on_the_results": {"notes": ["Spin–orbit coupling doesn't change the gap in r²SCAN on this structure, and so is taken not to change HSE06's."]}, "run_times": {"this_property": ["HSE06 single point with band energies (56 atoms, 20 k-points, bands at 6 k-points): 31 s on 32 vCPUs (Intel Xeon).", "r²SCAN single point, 2 runs (56 atoms): 8 s (16 k-points) and 19 s (72 k-points) on 16 vCPUs.", "r²SCAN single point with band energies, 2 runs (56 atoms, 48 k-points): 8 s (bands at 14 k-points) and 42 s (bands at 154 k-points) on 16 vCPUs.", "r²SCAN+SOC single point with band energies (56 atoms, 30 k-points, with a search for the band edges over many further k-points): 44 s on 16 vCPUs (Intel Xeon).", "Together these used 49 vCPU-minutes.", "Of these, the runs added for a study of the band edges with spin–orbit coupling (methods run: r²SCAN, r²SCAN+SOC) used 32 vCPU-minutes.", "A calculation may also rest on runs that weren't added for it."]}}